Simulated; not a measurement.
{"formula": "YPt7Sb2", "space_group": "I4/mmm", "property": "electric field gradients and quadrupole couplings", "method": {"name": "r²SCAN", "program": "dft", "known_error": "These runs use's own PAW data, which differ from the ground state's."}, "notes": ["The gradients are for atoms at rest. Vzz is the tensor's principal value of largest size. A coupling is the size of eQVzz/h, for the isotope's tabulated quadrupole moment Q (Stone, IAEA, INDC(NDS)-0833, 2021). A site's number counts its element's sites in the structure's order.", "Spin–orbit coupling is left out, which can move the gradients at and beside Pt and Sb. In our tests it moved some heavy elements' by next to nothing, and Bi's in Bi₂Se₃ by over half."], "caution": "Some of these results are doubtful; see the notes after them.", "values": {"sites": {"Y": {"Vzz_1e21_V_per_m2": -1.35, "asymmetry": 0.0}, "Pt1": {"Vzz_1e21_V_per_m2": -18.0, "asymmetry": 0.0, "Vzz_axis": "along c"}, "Pt2": {"Vzz_1e21_V_per_m2": 15.5, "asymmetry": 0.0, "Vzz_axis": "along c"}, "Pt3": {"Vzz_1e21_V_per_m2": 12.1, "asymmetry": 0.23, "Vzz_axis": "along c"}, "Sb": {"Vzz_1e21_V_per_m2": -1.57, "asymmetry": 0.0, "isotope": "121Sb", "quadrupole_coupling_size_MHz": 20.5, "highest_NQR_line_MHz": 6.16}}}, "structure": {"cell": {"a": 4.031, "c": 22.779}, "sites": [["Y", "2a", 0, 0, 0], ["Pt", "2b", 0, 0, 0.5], ["Pt", "4d", 0, 0.5, 0.25], ["Pt", "8g", 0, 0.5, 0.0926], ["Sb", "4e", 0, 0, 0.33]], "relaxed_in": "r²SCAN", "starting_structure": "a calculated one from the Alexandria database"}, "ground_state": {"method": "r²SCAN", "program": "dft", "energy_above_hull_meV_per_atom": 12, "magnetic_order": "none"}, "notes_on_the_results": {"notes": ["By Löwdin's projections in the DFT code, Pt1's d orbitals hold 9.06 electrons, and dxy + dx²−y² − (dxz + dyz)/2 − dz² is +0.01, with z along the axis of Vzz; Pt2's d orbitals hold 9.11 electrons, and dxy + dx²−y² − (dxz + dyz)/2 − dz² is −0.04, with z along the axis of Vzz; Pt3's d orbitals hold 9.05 electrons, and dxy + dx²−y² − (dxz + dyz)/2 − dz² is −0.01, with z along the axis of Vzz. These counts move charge from anions to cations, so they compare only between sites with like neighbours, and to about 0.03 electron. A positive imbalance makes Vzz more positive, but uneven p orbitals, which aren't counted, often outweigh it.", "The gradient at Pt1, Pt2 and Pt3 is what is left of large parts that cancel.", "At Y and Sb, a coarser mesh of k-points may change the gradient by up to a quarter, or by 0.04 × 10²¹ V/m² where it is small.", "We haven't compared a gradient at Pt1, Pt2 and Pt3 with measurement, so the known error doesn't cover it."]}, "run_times": {"this_property": ["r²SCAN single point with electric field gradients (10 atoms, 2,304 k-points): 96 s on 4 vCPUs (Intel Xeon).", "r²SCAN single point with electric field gradients on a coarser k-mesh as a check (10 atoms, 1,024 k-points): 51 s on 4 vCPUs (Intel Xeon).", "r²SCAN single point (10 atoms, 576 k-points): 34 s on 4 vCPUs (AMD EPYC).", "Together these used 12 vCPU-minutes."]}}